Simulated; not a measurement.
{"formula": "KMgCl3·6H2O", "space_group": "C2/c", "property": "orbital make-up of the electronic states", "method": {"name": "r²SCAN, with Löwdin's projections of the states", "program": "our DFT code", "known_error": "In our tests on 61 crystals, our DFT code and VASP agreed within 0.05 eV on a centre and 1 point on a share nine times in ten, but another choice of orbitals often changes a share by 10 to 60% of itself, and typically moves a centre by 0.1 eV, or by 0.3 for an early metal's d and 0.7 for a metal's p."}, "notes": ["Our DFT code projects the states on free atoms' orbitals, made orthogonal by Löwdin's method, and our own script averages over energy, so counts and shares are approximate.", "A shell's centre is the mean energy of the middle 80% of its filled states, over all its element's atoms, and its marks are the means around their 10% and 90% points. Its count includes its share of the bonds, so a formally empty shell has one too.", "What a shell has below the lowest energy that is counted, as in the 2s bands of N, O and F, is left out, so its count can be short.", "Energies are from the valence-band top, and states are counted down to −12 eV, or −17 for K 3p. A shell may have gaps between its marks, so its centre is a mean and needn't be a level. Weight in a distant band can pull a mark far out, and the centre too.", "The shares of the highest filled and the lowest empty state are means over any states that are degenerate with them. Those within 0.3 eV can differ, since a flatter band nearby can outweigh that state.", "The remaining notes are on the crystal's structure and ground state.", "The gap in r²SCAN is typically 20 to 30% too narrow, by our tests."], "caution": "Some of these results are doubtful; see the notes after them.", "structure": {"cell": {"a": 9.24, "b": 9.476, "c": 13.191, "beta": 90.04}, "sites": [["K", "4e", 0, 0.4971, 0.25], ["Mg", "4a", 0, 0, 0], ["O", "8f", 0.0847, 0.0114, 0.6434], ["O", "8f", 0.0979, 0.1876, 0.465], ["O", "8f", 0.1812, 0.1066, 0.9519], ["H", "8f", 0.065, 0.2824, 0.4818], ["H", "8f", 0.1209, 0.0702, 0.1803], ["H", "8f", 0.1306, 0.0936, 0.6739], ["H", "8f", 0.158, 0.1979, 0.4049], ["H", "8f", 0.1951, 0.157, 0.8883], ["H", "8f", 0.2226, 0.4178, 0.0239], ["Cl", "4b", 0, 0.5, 0], ["Cl", "8f", 0.2501, 0.2624, 0.7465]], "relaxed_in": "r²SCAN", "starting_structure": "a calculated one from the Open Quantum Materials Database"}, "values": {"filled_shells": {"K 3p": {"electrons_per_atom": 6.0, "centre_eV": -11.06, "lower_mark_eV": -11.1, "upper_mark_eV": -11.0}, "O 2p": {"electrons_per_atom": 5.1, "centre_eV": -3.25, "lower_mark_eV": -6.6, "upper_mark_eV": -0.4}, "H 1s": {"electrons_per_atom": 0.4, "centre_eV": -6.07, "lower_mark_eV": -6.8, "upper_mark_eV": -2.7}, "Cl 3p": {"electrons_per_atom": 5.7, "centre_eV": -0.21, "lower_mark_eV": -0.9, "upper_mark_eV": 0.0}}, "shares_within_0.3_eV_of_the_valence_band_top_percent": {"Cl 3p": 82, "O 2p": 17, "H 1s": 1, "the rest": 1}, "shares_within_0.3_eV_of_the_conduction_band_bottom_percent": {"H 1s": 24, "O 2p": 2, "Cl 3p": 1, "the rest": 74}, "shares_of_the_highest_filled_state_percent": {"Cl 3p": 88, "O 2p": 11, "the rest": 1}, "shares_of_the_lowest_empty_state_percent": {"H 1s": 23, "O 2p": 1, "the rest": 76}}, "ground_state": {"method": "r²SCAN", "program": "our DFT code", "energy_above_hull_meV_per_atom": 0, "magnetic_order": "none"}, "notes_on_the_results": {"notes": ["The highest energy at which K 3p holds most of the states is −11.01 eV, and the next band begins 4.15 eV above that.", "The rest of the states lies in shells that aren't named, such as most elements' outer s, or in no orbital, as between the atoms. At the conduction-band bottom it is so large that the named shells are a poor description. Most metals' empty p shells aren't projected on, so their neighbours' counts and shares take in part of that weight."]}, "run_times": {"this_property": ["Our DFT code, r²SCAN single point with density of states (46 atoms, 48 k-points, 405-point k-mesh for the density of states): 2.3 min on 16 vCPUs (Intel Xeon)."]}}